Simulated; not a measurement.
{"formula": "MgFe2PdO6", "space_group": "R3", "property": "magnetic ground state among collinear orders", "method": {"name": "r²SCAN+U (U = 2.5 eV on Fe)", "program": "dft", "known_error": "On oxides and halides with a U in our tests, it told rightly whether a magnet has a net moment or is an antiferromagnet in 158 of 184, missed measured ordered moments by 0.3 μB on average, and gave an order to 10 of 11 that really have none. Its competing phases and elements may have used one too. Put on one zero, their energies agreed within 0.13 meV per atom in nine of ten, but about one magnetic run in fifty ended in another state."}, "notes": ["The moments are spins alone, and a site's is that within a sphere whose radius is about 0.4 of its atom's shortest bond.", "A label such as Fe1 counts that element's sites, in the structure's order.", "In our tests on oxides, the gap in r²SCAN with a U missed measured ones by 0.5 eV on average, and was about as often too wide as too narrow."], "caution": "Some of these results are doubtful; see the notes after them.", "structure": {"cell": {"a": 5.089, "c": 13.796}, "sites": [["Mg", "3a", 0, 0, 0], ["Fe", "3a", 0, 0, 0.2067], ["Fe", "3a", 0, 0, 0.493], ["Pd", "3a", 0, 0, 0.6968], ["O", "9b", 0.03, 0.3561, 0.7712], ["O", "9b", 0.0375, 0.6759, 0.2694]], "relaxed_in": "r²SCAN+U (U = 2.5 eV on Fe)", "starting_structure": "a calculated one, made by putting other elements into a structure from the Materials Project or the Crystallography Open Database and relaxing it with the learned potential PET-OMat"}, "values": {"magnetic_order": "antiferromagnetic", "kind_of_order_is_decided_in_this_method": true, "net_moment_μB_per_formula_unit": 0.0, "site_moments_μB": {"Fe1": [3.91, -3.91], "Fe2": [3.92, -3.92], "O1": [0.16, -0.16], "O2": [0.16, -0.16]}, "list_of_orders": [{"order": "the ground state's order (spins opposed in none of the Fe1–Fe2 pairs at 3.01 Å and all at 3.95 Å)", "energy_meV_per_magnetic_atom": -19.2}, {"order": "spins opposed in 1/3 of the Fe1–Fe2 pairs at 3.01 Å and none at 3.95 Å", "energy_meV_per_magnetic_atom": -9.5}, {"order": "spins opposed in all of the Fe1–Fe2 pairs at 3.01 Å and all at 3.95 Å", "energy_meV_per_magnetic_atom": -8.8}, {"order": "spins opposed in 2/3 of the Fe1–Fe2 pairs at 3.01 Å and all at 3.95 Å", "energy_meV_per_magnetic_atom": -6.7}, {"order": "parallel spins", "energy_meV_per_magnetic_atom": 0}]}, "ground_state": {"method": "r²SCAN+U", "program": "dft", "energy_above_hull_meV_per_atom": 34}, "notes_on_the_results": {"notes": ["By their coarse meshes of k-points, the list's energies can be several meV off.", "Spins are parallel out to 3.01 Å, and opposed in all of the Fe1–Fe2 pairs at 3.95 Å and in none of the Fe1–Fe1 pairs at 5.09 Å.", "This is the lowest state found from nine collinear starts. The list's distances and energies, per Fe, are from rougher runs with fewer k-points, on the structure relaxed from parallel spins. With the two compared states relaxed and with the full k-points, this state lies 19.4 meV per Fe below parallel spins. The list leaves out further states, from −2.5 up."]}}